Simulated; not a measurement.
{"formula": "CsO3", "space_group": "P2_1/c", "property": "band gap", "method": {"name": "HSE06, without phonons or spin–orbit coupling", "program": "dft", "known_error": "We have no test on such magnets, and in our tests on 44 magnetic insulators of 3d metals HSE06 missed the measured gap by 0.7 eV on average."}, "notes": ["Coordinates of k are in the reciprocal axes of the conventional cell.", "The remaining notes are on the crystal's structure and ground state.", "r²SCAN can choose the wrong magnetic order, or give one to a crystal that really has none."], "caution": "The crystal's structure or ground state is in some doubt; see the notes after the results.", "structure": {"cell": {"a": 6.687, "b": 6.301, "c": 9.037, "beta": 120.76}, "sites": [["Cs", "4e", 0.2394, 0.2422, 0.087], ["O", "4e", 0.0884, 0.5711, 0.7892], ["O", "4e", 0.258, 0.7158, 0.8713], ["O", "4e", 0.3198, 0.7458, 0.0372]], "relaxed_in": "r²SCAN", "starting_structure": "a calculated one from the Materials Project"}, "values": {"band_gap_eV": 3.25, "gap_type": "indirect", "valence_top_at": "zone-boundary point k = (0.5, 0, −0.5)", "conduction_bottom_at": "zone-boundary point k = (0, 0.5, 0.5)", "least_direct_gap_eV": 3.36, "least_direct_gap_at": "zone-boundary point k = (0, 0.5, 0)", "sizes_of_the_largest_moments_within_atomic_spheres_μB": {"O": 0.3}}, "ground_state": {"method": "r²SCAN", "program": "dft", "energy_above_hull_meV_per_atom": 52, "band_gap_eV": 1.65, "magnetic_order": "antiferromagnetic", "kind_of_order_is_decided_in_this_method": false}, "notes_on_the_results": {"notes": ["The remaining notes are on the crystal's structure and ground state.", "The magnetic order is undecided, since the lowest states are too close to rank with confidence.", "The gap depends on the order: in r²SCAN and on the same k-points, another state, with a net moment of 0.5 μB per formula unit, has a gap that is 0.08 eV narrower."]}, "run_times": {"this_property": ["HSE06 single point with band energies (16 atoms, 24 k-points, bands at 4 k-points, spin-polarised): 39 s on 16 vCPUs (AMD EPYC)."]}}